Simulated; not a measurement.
{"formula": "ScVRh2Sb2", "space_group": "Pmn2_1", "property": "Mössbauer parameters", "of": {"nucleus": "121Sb"}, "method": {"name": "r²SCAN", "program": "dft", "known_error": "In our tests its isomer shifts missed 16 measured ones by 0.5 mm/s on average, and its quadrupole couplings missed 83 measured ones of various elements, three of them Sb's, by 10% in the median."}, "notes": ["The parameters are for atoms at rest. Velocities are for the γ ray of 37.13 keV. The coupling is eQVzz, for the ground level's tabulated quadrupole moment Q of −543 mb (Stone, IAEA, INDC(NDS)-0833, 2021). A site's number counts its element's sites in the structure's order.", "The isomer shift is against InSb, from the density at the nucleus by a straight line that is fitted to the measured shifts of 16 sites. In our tests that line put InSb itself at +0.47 mm/s, and not at zero. How well it ranks similar crystals hasn't been tested.", "Spin–orbit coupling is left out, which can move the gradients at and beside Sb. In our tests it moved some heavy elements' by next to nothing, and Bi's in Bi₂Se₃ by over half.", "Where the asymmetry is near 1, the signs and Vzz's axis say little."], "caution": "Some of these results are doubtful; see the notes after them.", "values": {"sites": {"Sb1": {"isomer_shift_mm_per_s": 2.31, "quadrupole_coupling_mm_per_s": 1.65, "Vzz_1e21_V_per_m2": 3.76, "asymmetry": 0.99}, "Sb2": {"isomer_shift_mm_per_s": 2.46, "quadrupole_coupling_mm_per_s": -1.15, "Vzz_1e21_V_per_m2": 2.63, "asymmetry": 0.88, "Vzz_axis": "at 36° to its shortest bond (to Rh)"}}, "mean_isomer_shift_mm_per_s": 2.39}, "structure": {"cell": {"a": 4.366, "b": 8.651, "c": 6.133}, "sites": [["Sc", "2a", 0, 0.125, 0], ["V", "2a", 0, 0.6221, 0.0225], ["Rh", "2a", 0, 0.3892, 0.2792], ["Rh", "2a", 0, 0.8536, 0.2402], ["Sb", "2a", 0, 0.1232, 0.4958], ["Sb", "2a", 0, 0.627, 0.5325]], "relaxed_in": "r²SCAN", "starting_structure": "a calculated one from the Open Quantum Materials Database"}, "ground_state": {"method": "r²SCAN", "program": "dft", "energy_above_hull_meV_per_atom": 0, "magnetic_order": "none"}, "notes_on_the_results": {"notes": ["At Sb1 the asymmetry is so near 1 that the quadrupole coupling and Vzz have no sign.", "By Löwdin's projections, Sb1's valence shell holds 1.55 s and 3.77 p electrons, of which the p orbital along the axis of Vzz holds 1.24 electrons, and the two across it 1.26 each on average; Sb2's valence shell holds 1.54 s and 3.69 p electrons, of which the p orbital along the axis of Vzz holds 1.21 electrons, and the two across it 1.24 each on average. These counts move charge from anions to cations, so they compare only between sites with like neighbours, and to about 0.03 electron. In our tests an imbalance of under 0.2 electron followed the gradient poorly. In a few test crystals an s electron was worth about −19 mm/s of shift, and a p electron +1.", "The remaining notes are on the crystal's structure and ground state.", "In r²SCAN, a gap as narrow as this crystal's is often half the real one, or less."]}, "run_times": {"this_property": ["r²SCAN single point with electric field gradients (12 atoms, 180 k-points): 35 s on 4 vCPUs (AMD EPYC).", "r²SCAN single point (12 atoms, 180 k-points): 47 s on 4 vCPUs (AMD EPYC).", "Together these used 5.5 vCPU-minutes."]}}